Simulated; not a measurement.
{"subject": "Diffusion of Ru along the coincidence interface of Cu(111) with Ta-terminated WC-type TaN(0001)", "series": ["Solutes and the host's own atoms diffusing along the coincidence interface of Cu(111) with Ta-terminated WC-type TaN(0001), in which the moving element changes", "Diffusion of Ru along interfaces of Cu (fcc), in which the liner or cap changes"], "method": "Plane-wave PAW r²SCAN in our DFT code, at a cutoff of 510 eV, with no spin–orbit coupling, zero-point energy, tunnelling or entropy. The periodic cell has 147 sites and one defect, 8.8 Å from its images. Its size is fixed, as are the atoms at its second interface, 14.7 Å away through the Cu and 11.0 Å on the other side. The perfect crystal's cell has 108 sites, and meshes that are about as dense. A learned potential proposed the defect's forms and the hops between them, some of several atoms at once, from 4.5 Å into the Cu, where heights are negative, to 1.0 Å beyond the interface. The guest wasn't tried on the sites of the TaN or inside that, where it may lie lower. An optimiser of ours then relaxed on r²SCAN's forces the forms that might be lowest, and the forms and saddles of the lowest routes, aiming at 0.03 eV/Å, on 6 k-points and with a Gaussian smearing of 0.25 eV. It passed by those of the host's hops that the potential, corrected by the case's DFT results, put about 0.3 eV or more under their route's top. For some lesser hop it found only a path that stays under the route's top, and no saddle. Hops in which atoms pass from site to site in a ring round the cell were left out. Each relaxed hop was traced from end to end, in steps that move no atom by more than about 1 Å, so a short one may have no points but its ends and its top. No frequencies were calculated. Each energy is a single point on 33 k-points, with a search for lower electronic states, extrapolated from a smearing of 0.15 eV. There the program solves a few k-points and interpolates to the rest, and the search's trials take a coarser mesh. The other methods are such single points on r²SCAN's deciding structures, on 33 k-points, scaled to their own volume of Cu: PBEsol (480 eV, lengths × 0.9964) and RPBE (480 eV, lengths × 1.0269). Lengths, charges and moments are r²SCAN's. A route is a chain of hops that carries Ru on without end, at least partly along the named direction, and its migration barrier is its highest point over that defect's lowest form. A guest and its vacancy or extra atom travel together, within about half the cell's width, so routes on which they part are left out. Each activation energy counts from the lowest state in its own cell, so where the interface binds the mover it can have a higher one than the crystal and still carry more. An activation energy adds the cost of forming that defect from the lowest state of Ru in the same cell, with the host's atoms taken from or given to the perfect crystal.", "known_errors": "In random cases without a gap, a second search, twice as hard and on another potential, changed the easiest direction's value by 0.03 eV on average (2% of the mean value), and by over 0.1 eV in 4 of 32, and the other direction's by 0.02 eV on average (1% of the mean value), and by over 0.1 eV in 3 of 32. In tests, mostly of metals' grain boundaries, a new search in a cell of about twice the area changed the easiest direction's value by 0.15 eV on average (8% of the mean value), and by over 0.1 eV in 7 of 12, and the other direction's by 0.13 eV on average (6% of the mean value), and by over 0.1 eV in 3 of 11. One ordered boundary or interface at 0 K isn't a real one, which is more disordered and has many routes.", "lab_check": "This sort missed its lab check, of activation energies along wires' interfaces. Differences between liners or caps were off by 0.39 eV, or 128% of their measured size. Real liners and caps are often amorphous, and ours are crystals.", "clean_interface": {"method": "r²SCAN", "surface_cells_of_wire_and_partner": [4, 3], "angle_between_their_shortest_lattice_vectors_deg": 30.0, "wire_strain_percent": 0, "partner_principal_strains_percent": [-0.6, -0.6], "wire_thickness_A": 14.7, "partner_thickness_A": 11.0, "wire_atoms_in_a_full_layer": 12, "wire_atoms_added_at_the_interface": 0, "wires_outer_layers": [{"atoms": 12, "spacing_from_the_partners_first_layer_A": 2.31}], "pairs_across_the_interface": {"Cu-N": {"shortest_A": 3.84}, "Cu-Ta": {"shortest_A": 2.54, "within_3.62_A": {"pairs_per_nm2": 54.2, "mean_A": 2.9}}}, "work_of_separation_J_m2": 3.86, "work_of_parting_one_layer_within_the_wire_J_m2": 3.1, "found_by": "learned potentials' searches over translations and the number of the wire's atoms, with the lowest forms relaxed in r²SCAN. The orientation and termination were chosen, and the interface was kept sharp."}, "doubts": ["Some of these results are doubtful; see the notes after them."], "in_the_perfect_crystal": [{"defect": "Ru on a site", "searched": {"PET-MAD": {"starts": 5, "forms": 1}, "r²SCAN": {"forms": 1}}, "forms": [{"form": "A", "Ru": {"neighbours_A": {"Cu": [2.55, 2.55, 2.55, 2.55, 2.55, 2.56, 2.56, 2.56, 2.56, 2.56, 2.56, 2.56]}, "next_atom_beyond_those_A": 3.58, "Voronoi_volume_A3": 11.8, "from_the_nearest_Cu_site_A": 0.0, "Bader_charge_e": -0.25, "moment_muB": -0.0}, "over_the_lowest_form_eV": {"r²SCAN": 0.0}}], "lowest_form_over_the_lowest_state_of_Ru_here_eV": {"r²SCAN": 0.0, "PBEsol": 0.0, "RPBE": 0.0}}, {"defect": "Ru in place of Cu, with one Cu vacancy", "searched": {"PET-MAD": {"starts": 20, "forms": 6, "paths": 9}, "r²SCAN": {"forms": 6, "paths": 1}}, "forms": [{"form": "A", "Ru": {"neighbours_A": {"Cu": [2.54, 2.55, 2.55, 2.55, 2.55, 2.55, 2.56, 2.56, 2.56, 2.56, 2.56, 2.56]}, "next_atom_beyond_those_A": 3.56, "Voronoi_volume_A3": 11.8, "from_the_nearest_Cu_site_A": 0.02, "Bader_charge_e": -0.25, "moment_muB": -0.0}, "emptiest_Cu_site_before_it_was_emptied": {"neighbours_A": {"Cu": [2.53, 2.53, 2.53, 2.53, 2.53, 2.53, 2.53, 2.53, 2.53, 2.53, 2.53, 2.53]}, "next_atom_beyond_those_A": 3.58, "Voronoi_volume_A3": 11.4}, "nearest_atom_to_that_site_now_A": 2.48, "Ru_to_that_A": 4.36, "over_the_lowest_form_eV": {"r²SCAN": 0.0}}, {"form": "B", "Ru": {"neighbours_A": {"Cu": [2.55, 2.55, 2.55, 2.56, 2.56, 2.56, 2.56, 2.56, 2.56, 2.56, 2.56, 2.56]}, "next_atom_beyond_those_A": 3.57, "Voronoi_volume_A3": 11.8, "from_the_nearest_Cu_site_A": 0.01, "Bader_charge_e": -0.26, "moment_muB": -0.0}, "emptiest_Cu_site_before_it_was_emptied": {"neighbours_A": {"Cu": [2.53, 2.53, 2.53, 2.53, 2.53, 2.53, 2.53, 2.53, 2.53, 2.53, 2.53, 2.53]}, "next_atom_beyond_those_A": 3.58, "Voronoi_volume_A3": 11.4}, "nearest_atom_to_that_site_now_A": 2.49, "Ru_to_that_A": 5.65, "over_the_lowest_form_eV": {"r²SCAN": 0.05}}, {"form": "C", "Ru": {"neighbours_A": {"Cu": [2.55, 2.55, 2.55, 2.55, 2.56, 2.56, 2.56, 2.56, 2.56, 2.56, 2.56, 2.58]}, "next_atom_beyond_those_A": 3.57, "Voronoi_volume_A3": 11.8, "from_the_nearest_Cu_site_A": 0.01, "Bader_charge_e": -0.25, "moment_muB": 0.0}, "emptiest_Cu_site_before_it_was_emptied": {"neighbours_A": {"Cu": [2.53, 2.53, 2.53, 2.53, 2.53, 2.53, 2.53, 2.53, 2.53, 2.53, 2.53, 2.53]}, "next_atom_beyond_those_A": 3.58, "Voronoi_volume_A3": 11.4}, "nearest_atom_to_that_site_now_A": 2.46, "Ru_to_that_A": 5.04, "over_the_lowest_form_eV": {"r²SCAN": 0.09}}, {"form": "D", "Ru": {"neighbours_A": {"Cu": [2.52, 2.52, 2.52, 2.52, 2.55, 2.55, 2.57, 2.57, 2.58, 2.58, 2.58]}, "next_atom_beyond_those_A": 3.49, "Voronoi_volume_A3": 12.7, "from_the_nearest_Cu_site_A": 0.06, "Bader_charge_e": -0.23, "moment_muB": -0.0}, "emptiest_Cu_site_before_it_was_emptied": {"neighbours_A": {"Cu": [2.53, 2.53, 2.53, 2.53, 2.53, 2.53, 2.53, 2.53, 2.53, 2.53, 2.53, 2.53]}, "next_atom_beyond_those_A": 3.58, "Voronoi_volume_A3": 11.4}, "nearest_atom_to_that_site_now_A": 2.46, "Ru_to_that_A": 2.46, "over_the_lowest_form_eV": {"r²SCAN": 0.13}}], "lowest_form_over_the_lowest_state_of_Ru_here_eV": {"r²SCAN": 1.13, "PBEsol": 1.23, "RPBE": 0.98}, "main_hops": [{"hop": 1, "between_forms": ["D", "D"], "atoms_that_move_A": [["Ru", 2.4]], "Ru_at_the_top": {"neighbours_A": {"Cu": [2.41, 2.41, 2.41, 2.41, 2.73, 2.73, 2.73, 2.73]}, "next_atom_beyond_those_A": 3.28, "Voronoi_volume_A3": 14.8, "Bader_charge_e": -0.04, "moment_muB": 1.37}, "top_over_its_two_ends_eV": {"r²SCAN": [1.14, 1.14]}, "top_over_the_lowest_form_eV": {"r²SCAN": 1.26}}], "lowest_route_in_any_direction": {"hops_in_a_repeat": 5, "repeat_A": 2.53, "highest_hop": 1, "migration_barrier_eV": {"r²SCAN": 1.26, "PBEsol": 1.33, "RPBE": 1.22}}}, {"defect": "Ru as an interstitial, or on a site beside an interstitial Cu atom", "not_calculated": "The learned potential put this defect's forms, and any routes that it found, over 1 eV above another's."}], "at_the_interface": [{"defect": "Ru on a site", "searched": {"PET-MAD": {"starts": 20, "forms": 5}, "r²SCAN": {"forms": 2}}, "forms": [{"form": "A", "Ru": {"height_A": -0.96, "neighbours_A": {"Cu": [2.43, 2.57, 2.6, 2.61, 2.63, 2.63, 2.7, 2.73, 2.79], "Ta": [2.44, 2.88, 2.92]}, "next_atom_beyond_those_A": 3.53, "Voronoi_volume_A3": 13.1, "from_the_nearest_Cu_site_A": 0.23, "Bader_charge_e": -0.62, "moment_muB": -0.0}, "over_the_lowest_form_eV": {"r²SCAN": 0.0}}], "lowest_form_over_the_lowest_state_of_Ru_here_eV": {"r²SCAN": 0.0, "PBEsol": 0.0, "RPBE": 0.0}}, {"defect": "Ru in place of Cu, with one Cu vacancy", "searched": {"PET-MAD": {"starts": 96, "forms": 65, "paths": 132}, "r²SCAN": {"forms": 8, "paths": 2}}, "forms": [{"form": "A", "Ru": {"height_A": -0.91, "neighbours_A": {"Ta": [2.49, 2.68, 2.88], "Cu": [2.55, 2.57, 2.59, 2.66, 2.7, 2.73, 2.74, 2.84, 2.89]}, "next_atom_beyond_those_A": 3.48, "Voronoi_volume_A3": 13.7, "from_the_nearest_Cu_site_A": 0.46, "Bader_charge_e": -0.63, "moment_muB": -0.0}, "emptiest_Cu_site_before_it_was_emptied": {"height_A": -1.16, "neighbours_A": {"Cu": [2.36, 2.48, 2.54, 2.54, 2.54, 2.55, 2.55, 2.61, 2.7], "Ta": [2.54]}, "next_atom_beyond_those_A": 3.12, "Voronoi_volume_A3": 12.6}, "nearest_atom_to_that_site_now_A": 1.39, "Ru_to_that_A": 3.71, "host_atoms_well_off_their_sites": 1, "over_the_lowest_form_eV": {"r²SCAN": 0.0}}, {"form": "B", "Ru": {"height_A": -0.92, "neighbours_A": {"Cu": [2.44, 2.56, 2.59, 2.59, 2.61, 2.66, 2.66, 2.78], "Ta": [2.47, 2.7, 2.95]}, "next_atom_beyond_those_A": 3.53, "Voronoi_volume_A3": 13.6, "from_the_nearest_Cu_site_A": 0.4, "Bader_charge_e": -0.67, "moment_muB": -0.0}, "emptiest_Cu_site_before_it_was_emptied": {"height_A": -1.16, "neighbours_A": {"Cu": [2.36, 2.48, 2.54, 2.54, 2.54, 2.55, 2.55, 2.61, 2.7], "Ta": [2.54]}, "next_atom_beyond_those_A": 3.12, "Voronoi_volume_A3": 12.6}, "nearest_atom_to_that_site_now_A": 1.76, "Ru_to_that_A": 2.52, "over_the_lowest_form_eV": {"r²SCAN": 0.13}}, {"form": "C", "Ru": {"height_A": -0.99, "neighbours_A": {"Cu": [2.44, 2.53, 2.6, 2.6, 2.65, 2.73, 2.84, 2.9], "Ta": [2.45, 2.71]}, "next_atom_beyond_those_A": 3.08, "Voronoi_volume_A3": 13.9, "from_the_nearest_Cu_site_A": 0.43, "Bader_charge_e": -0.61, "moment_muB": -0.0}, "emptiest_Cu_site_before_it_was_emptied": {"height_A": -1.12, "neighbours_A": {"Cu": [2.36, 2.36, 2.36, 2.57, 2.57, 2.57, 2.7, 2.7, 2.7], "Ta": [2.82, 2.82, 2.82]}, "next_atom_beyond_those_A": 3.6, "Voronoi_volume_A3": 12.3}, "nearest_atom_to_that_site_now_A": 1.49, "Ru_to_that_A": 4.02, "host_atoms_well_off_their_sites": 2, "over_the_lowest_form_eV": {"r²SCAN": 0.26}}], "main_hops": [{"hop": 1, "between_forms": ["one that isn't listed", "C"], "atoms_that_move_A": [["Ru", 2.85], ["Cu", 1.93], ["Cu", 1.09], ["Cu", 0.84], ["Cu", 0.8]], "Ru_at_the_top": {"height_A": -0.93, "neighbours_A": {"Ta": [2.44, 2.66, 2.99], "Cu": [2.46, 2.5, 2.54, 2.68, 2.76, 2.92]}, "next_atom_beyond_those_A": 3.15, "Voronoi_volume_A3": 15.3, "Bader_charge_e": -0.66, "moment_muB": -0.0}, "top_over_the_lowest_form_eV": {"r²SCAN": 1.12}}, {"hop": 2, "between_forms": ["C", "B"], "atoms_that_move_A": [["Ru", 2.12], ["Cu", 1.78], ["Cu", 1.03], ["Cu", 0.97]], "Ru_at_the_top": {"height_A": -0.92, "neighbours_A": {"Ta": [2.42, 2.69, 3.0], "Cu": [2.49, 2.51, 2.52, 2.67, 2.82, 2.99]}, "next_atom_beyond_those_A": 3.1, "Voronoi_volume_A3": 15.3, "Bader_charge_e": -0.66, "moment_muB": -0.0}, "top_over_its_two_ends_eV": {"r²SCAN": [0.89, 1.02]}, "top_over_the_lowest_form_eV": {"r²SCAN": 1.15}}], "lowest_route_along_[-101]": {"hops_in_a_repeat": 11, "repeat_A": {"[-101]": 2.53, "[1-21]": 4.38}, "highest_hop": 2, "migration_barrier_eV": {"r²SCAN": 1.15, "PBEsol": 1.21, "RPBE": 1.01}}, "lowest_route_along_[1-21]": {"hops_in_a_repeat": 11, "repeat_A": {"[-101]": 2.53, "[1-21]": 4.38}, "highest_hop": 2, "migration_barrier_eV": {"r²SCAN": 1.15, "PBEsol": 1.21, "RPBE": 1.01}}}, {"defect": "Ru as an interstitial, or on a site beside an interstitial Cu atom", "no_result": "No form of it was relaxed at the interface in an otherwise unchanged host."}], "result": {"in the perfect crystal": {"carried_in_r²SCAN_by": "Ru in place of Cu, with one Cu vacancy", "activation_energy_eV": {"r²SCAN": 2.39, "PBEsol": 2.56, "RPBE": 2.2}}, "along [-101]": {"carried_in_r²SCAN_by": "Ru in place of Cu, with one Cu vacancy", "activation_energy_eV": {"r²SCAN": 1.75, "PBEsol": 1.89, "RPBE": 1.58}}, "along [1-21]": {"carried_in_r²SCAN_by": "Ru in place of Cu, with one Cu vacancy", "activation_energy_eV": {"r²SCAN": 1.75, "PBEsol": 1.89, "RPBE": 1.58}}, "segregation_energy_eV_negative_if_bound": {"r²SCAN": -1.05, "PBEsol": -1.02, "RPBE": -1.03}, "easiest_top_over_the_lowest_state_in_the_perfect_crystal_eV": {"r²SCAN": 0.7, "PBEsol": 0.86, "RPBE": 0.55}, "easiest_direction_less_the_perfect_crystal_eV": {"r²SCAN": -0.64, "PBEsol": -0.68, "RPBE": -0.63}, "agreement": "The methods agree on the sign. In r²SCAN, PBEsol and RPBE the activation energy is lower along the interface. They span 0.05 eV, or 7% of the largest.", "with_the_segregation_energy_counted": {"about": "That difference plus the segregation energy is the change in the activation energy of the flux of Ru, while it's dilute and in equilibrium with the perfect crystal. A strongly bound one soon fills its sites, and then gains less.", "easiest_direction_less_the_perfect_crystal_eV": {"r²SCAN": -1.69, "PBEsol": -1.7, "RPBE": -1.66}, "agreement": "The methods agree on the sign. In r²SCAN, PBEsol and RPBE that flux has a lower activation energy along the interface. They span 0.04 eV, or 2% of the largest."}, "second_code": "On the same structures and the relaxations' k-points, r²SCAN gives the easiest route a migration barrier of 1.15 eV in our DFT code and 1.14 eV in VASP, 1% apart.", "log10_rates": {"about": "The common logarithm of (kT/h) exp(−E/kT), per second, with that activation energy as E. The prefactor is assumed, and entropies and correlation are left out, so it may be off by a few powers of ten.", "at_100_C": {"easiest direction": {"r²SCAN": -10.7, "PBEsol": -12.6, "RPBE": -8.4, "spread": 4.2}, "perfect crystal": {"r²SCAN": -19.4, "PBEsol": -21.7, "RPBE": -16.8, "spread": 4.9}}, "at_400_C": {"easiest direction": {"r²SCAN": 0.0, "PBEsol": -1.0, "RPBE": 1.3, "spread": 2.3}, "perfect crystal": {"r²SCAN": -4.7, "PBEsol": -6.0, "RPBE": -3.3, "spread": 2.7}}}}, "structures": {"of": "Ru in place of Cu, with one Cu vacancy, at the interface, relaxed in r²SCAN", "cell_A": [[7.5849, 4.3791, 0.0], [-7.5849, 4.3791, 0.0], [0.0, 0.0, 25.7241]], "interface_at_z_A": 12.86, "symbols": "N N N Ta Ta Ta N N N Ta Ta Ta N N N Ta Ta Ta Cu Cu Cu Cu Cu Cu Cu Cu Cu Cu Cu Cu Ta Ta Ta N N N Ta Ta Ta N N N Ta Ta Ta Ta Ta Ta N N N Ta Ta Ta N N N Ta Ta Ta Ta Ta Ta N N N Ta Ta Ta N N N Ta Ta Ta Cu Cu Cu Cu Cu Cu Cu Cu Cu Cu Cu Cu Cu Cu Cu Cu Cu Cu Cu Cu Cu Cu Cu Cu Cu Cu Cu Cu Cu Cu Cu Cu Cu Cu Cu Cu Cu Cu Cu Cu Cu Cu Cu Cu Cu Cu Cu Cu Cu Cu Cu Cu Cu Cu Cu Cu Cu Cu Cu Cu Cu Cu Cu Cu Cu Cu Cu Cu Cu Cu Ru", "lowest_form_A": [[2.48, 4.38, 21.23], [2.49, 1.46, 21.23], [-0.05, 2.93, 21.23], [1.62, 0.02, 22.7], [4.19, 1.46, 22.7], [1.63, 2.9, 22.7], [-0.05, 8.76, 21.23], [-0.04, 5.84, 21.23], [-2.58, 7.31, 21.23], [-0.9, 4.4, 22.7], [1.66, 5.84, 22.7], [-0.9, 7.28, 22.7], [5.01, 8.76, 21.23], [5.01, 5.84, 21.23], [2.48, 7.31, 21.23], [4.15, 4.4, 22.7], [6.72, 5.84, 22.7], [4.15, 7.28, 22.7], [0.8, 1.46, 24.98], [-0.38, 3.5, 25.01], [2.15, 3.8, 25.01], [3.15, 1.46, 25.01], [-1.73, 5.84, 24.98], [-2.91, 7.88, 25.01], [-0.38, 8.18, 25.01], [0.62, 5.84, 25.01], [3.32, 5.84, 24.98], [2.14, 7.88, 25.01], [4.68, 8.18, 25.01], [5.68, 5.84, 25.01], [1.65, -0.04, 13.91], [4.2, 1.44, 14.02], [1.64, 2.86, 14.0], [2.49, 4.36, 15.48], [2.5, 1.43, 15.46], [-0.04, 2.91, 15.48], [1.65, -0.01, 16.89], [4.17, 1.45, 16.91], [1.65, 2.9, 16.9], [5.02, -0.01, 18.36], [2.49, 1.45, 18.35], [-0.04, 2.91, 18.35], [1.64, -0.0, 19.8], [4.17, 1.46, 19.8], [1.64, 2.92, 19.8], [-0.89, 4.39, 14.0], [1.66, 5.81, 14.03], [-0.88, 7.28, 14.03], [-0.02, 8.74, 15.46], [-0.04, 5.83, 15.49], [-2.57, 7.3, 15.49], [-0.88, 4.37, 16.91], [1.65, 5.83, 16.91], [-0.88, 7.29, 16.91], [2.49, 4.37, 18.36], [-0.04, 5.83, 18.36], [-2.57, 7.29, 18.36], [-0.89, 4.38, 19.8], [1.64, 5.84, 19.8], [-0.89, 7.3, 19.8], [4.16, 4.38, 14.0], [6.72, 5.8, 14.0], [4.2, 7.27, 14.06], [5.02, 8.75, 15.49], [5.03, 5.82, 15.49], [2.5, 7.29, 15.48], [4.18, 4.37, 16.91], [6.71, 5.83, 16.9], [4.18, 7.29, 16.92], [7.55, 4.37, 18.35], [5.02, 5.83, 18.36], [2.49, 7.29, 18.35], [4.17, 4.38, 19.8], [6.7, 5.84, 19.8], [4.17, 7.3, 19.8], [2.01, 0.75, 1.38], [0.81, 2.96, 1.38], [3.3, 2.97, 1.37], [4.55, 0.81, 1.37], [3.27, 0.09, 3.45], [2.02, 2.27, 3.45], [-0.51, 2.28, 3.44], [0.74, 0.08, 3.45], [0.73, 1.59, 5.52], [-0.54, 3.78, 5.51], [1.99, 3.78, 5.51], [3.25, 1.59, 5.52], [1.98, 0.9, 7.62], [0.7, 3.09, 7.59], [3.23, 3.1, 7.58], [4.49, 0.88, 7.58], [3.19, 0.16, 9.74], [1.94, 2.44, 9.66], [-0.6, 2.34, 9.62], [0.72, 0.21, 9.68], [3.06, 1.65, 11.76], [0.69, 1.74, 11.73], [-0.54, 3.73, 11.61], [-0.52, 5.13, 1.37], [-1.72, 7.34, 1.38], [0.77, 7.35, 1.37], [2.02, 5.19, 1.37], [0.74, 4.47, 3.44], [-0.51, 6.65, 3.45], [-3.05, 6.66, 3.44], [-1.79, 4.46, 3.44], [-1.81, 5.96, 5.51], [-3.07, 8.16, 5.51], [-0.55, 8.15, 5.51], [0.73, 5.96, 5.52], [-0.56, 5.28, 7.58], [-1.84, 7.46, 7.57], [0.69, 7.47, 7.58], [1.97, 5.27, 7.59], [0.7, 4.6, 9.67], [-0.61, 6.81, 9.65], [-3.14, 6.7, 9.62], [-1.83, 4.58, 9.63], [-0.5, 8.45, 11.77], [0.53, 6.17, 11.75], [-1.8, 6.06, 11.74], [-2.96, 8.07, 11.61], [4.53, 5.13, 1.37], [3.34, 7.34, 1.38], [5.83, 7.34, 1.37], [7.08, 5.19, 1.37], [5.8, 4.47, 3.43], [4.54, 6.65, 3.45], [2.01, 6.66, 3.45], [3.26, 4.47, 3.44], [3.25, 5.97, 5.52], [1.99, 8.16, 5.52], [4.52, 8.15, 5.52], [5.79, 5.96, 5.5], [4.51, 5.29, 7.58], [3.23, 7.47, 7.6], [5.76, 7.46, 7.58], [7.04, 5.26, 7.56], [5.77, 4.6, 9.63], [4.44, 6.81, 9.68], [1.9, 6.76, 9.63], [3.27, 4.62, 9.67], [4.58, 8.45, 11.8], [5.37, 6.04, 11.8], [2.91, 6.73, 11.82], [2.14, 4.18, 11.95]], "top_of_the_easiest_route_A": [[2.48, 4.38, 21.23], [2.49, 1.46, 21.23], [-0.05, 2.93, 21.23], [1.62, 0.02, 22.7], [4.19, 1.46, 22.7], [1.63, 2.9, 22.7], [-0.05, 8.76, 21.23], [-0.04, 5.84, 21.23], [-2.58, 7.31, 21.23], [-0.9, 4.4, 22.7], [1.66, 5.84, 22.7], [-0.9, 7.28, 22.7], [5.01, 8.76, 21.23], [5.01, 5.84, 21.23], [2.48, 7.31, 21.23], [4.15, 4.4, 22.7], [6.72, 5.84, 22.7], [4.15, 7.28, 22.7], [0.8, 1.46, 24.98], [-0.38, 3.5, 25.01], [2.15, 3.8, 25.01], [3.15, 1.46, 25.01], [-1.73, 5.84, 24.98], [-2.91, 7.88, 25.01], [-0.38, 8.18, 25.01], [0.62, 5.84, 25.01], [3.32, 5.84, 24.98], [2.14, 7.88, 25.01], [4.68, 8.18, 25.01], [5.68, 5.84, 25.01], [1.63, 0.07, 14.01], [4.19, 1.47, 14.01], [1.62, 2.97, 13.89], [2.46, 4.41, 15.45], [2.49, 1.49, 15.46], [-0.04, 2.95, 15.47], [1.64, 0.03, 16.9], [4.16, 1.48, 16.9], [1.64, 2.94, 16.88], [5.01, 0.02, 18.36], [2.48, 1.48, 18.35], [-0.04, 2.94, 18.35], [1.64, 0.01, 19.8], [4.17, 1.47, 19.8], [1.64, 2.93, 19.8], [-0.92, 4.4, 14.02], [1.64, 5.94, 14.01], [-0.94, 7.34, 14.0], [-0.05, 8.79, 15.49], [-0.05, 5.87, 15.47], [-2.58, 7.33, 15.48], [-0.89, 4.4, 16.91], [1.64, 5.86, 16.91], [-0.89, 7.32, 16.9], [2.48, 4.39, 18.35], [-0.05, 5.86, 18.35], [-2.58, 7.32, 18.36], [-0.89, 4.39, 19.8], [1.64, 5.85, 19.8], [-0.89, 7.31, 19.8], [4.15, 4.42, 14.03], [6.7, 5.87, 14.04], [4.15, 7.31, 14.03], [5.01, 8.78, 15.49], [5.01, 5.86, 15.5], [2.49, 7.35, 15.5], [4.16, 4.4, 16.91], [6.7, 5.86, 16.91], [4.17, 7.32, 16.92], [7.54, 4.39, 18.36], [5.01, 5.85, 18.36], [2.48, 7.32, 18.36], [4.17, 4.39, 19.8], [6.7, 5.85, 19.8], [4.17, 7.31, 19.81], [2.04, 0.65, 1.37], [0.83, 2.86, 1.37], [3.32, 2.87, 1.37], [4.57, 0.72, 1.38], [3.32, -0.1, 3.44], [2.06, 2.08, 3.44], [-0.47, 2.09, 3.44], [0.79, -0.11, 3.43], [0.79, 1.3, 5.48], [-0.48, 3.49, 5.49], [2.06, 3.5, 5.53], [3.33, 1.33, 5.52], [2.07, 0.54, 7.54], [0.78, 2.7, 7.53], [3.34, 2.74, 7.65], [4.59, 0.54, 7.59], [3.31, -0.2, 9.66], [2.01, 1.98, 9.61], [-0.5, 1.89, 9.61], [0.87, -0.23, 9.59], [3.0, 1.42, 11.74], [0.69, 1.2, 11.72], [-0.69, 3.13, 11.74], [-0.49, 5.02, 1.37], [-1.7, 7.24, 1.37], [0.8, 7.24, 1.36], [2.05, 5.09, 1.38], [0.8, 4.27, 3.44], [-0.46, 6.45, 3.44], [-3.0, 6.48, 3.45], [-1.74, 4.27, 3.44], [-1.74, 5.69, 5.5], [-3.0, 7.89, 5.55], [-0.47, 7.86, 5.5], [0.81, 5.68, 5.51], [-0.47, 4.91, 7.53], [-1.73, 7.08, 7.58], [0.82, 7.09, 7.56], [2.07, 4.9, 7.63], [0.74, 4.07, 9.57], [-0.4, 6.32, 9.59], [-2.99, 6.29, 9.73], [-1.7, 4.16, 9.62], [-0.18, 7.76, 11.62], [-1.3, 5.64, 11.73], [-2.84, 7.53, 11.84], [4.56, 5.03, 1.37], [3.36, 7.24, 1.38], [5.85, 7.24, 1.37], [7.1, 5.09, 1.38], [5.85, 4.27, 3.44], [4.59, 6.46, 3.46], [2.07, 6.47, 3.45], [3.32, 4.28, 3.46], [3.32, 5.69, 5.55], [2.07, 7.88, 5.5], [4.58, 7.88, 5.52], [5.85, 5.68, 5.52], [4.58, 4.92, 7.66], [3.32, 7.11, 7.61], [5.84, 7.1, 7.58], [7.12, 4.89, 7.56], [5.86, 4.07, 9.64], [4.6, 6.38, 9.72], [2.08, 6.28, 9.71], [3.3, 4.11, 9.9], [4.61, 8.33, 11.76], [5.79, 5.34, 11.72], [3.52, 5.72, 11.82], [2.22, 7.7, 11.77], [1.22, 4.77, 11.94]]}, "notes_on_the_results": {"doubts": ["For Ru in place of Cu, with one Cu vacancy, at the interface: in this narrow cell it can travel through its periodic image, by a closed row of displaced atoms or by leaving a part of itself behind, which is no lone defect's route. Such forms, and the hops whose proposed paths do so, were set aside. "]}, "run_times": ["search for forms and paths on the learned potential PET-MAD, 18 runs (107 to 148 atoms): 2 to 2,925 s each on 8 vCPUs (AMD EPYC, Intel Xeon).", "search for forms and paths on the learned potential PET-MAD, 4 runs (146 to 148 atoms): 3 to 1,593 s each on 16 vCPUs (AMD EPYC, Intel Xeon).", "force constants on the learned potential PET-MAD, from which DFT's optimiser starts, 25 runs (146 to 148 atoms): 43 to 102 s each on 8 vCPUs (AMD EPYC, Intel Xeon).", "r²SCAN relaxations of forms, paths and saddles in our DFT code, in which at least one calculation stopped for want of memory, 6 runs: 1,153 to 3,613 s each on 16 vCPUs (AMD EPYC, Intel Xeon).", "r²SCAN relaxations of forms, paths and saddles in our DFT code, 5 runs (146 to 148 atoms): 1,388 to 2,752 s each on 32 vCPUs (AMD EPYC, AMD EPYC 9755, Intel Xeon).", "r²SCAN single point, with a search for lower electronic states, in our DFT code, 13 runs (107 to 147 atoms): 32 to 65 s each on one H100.", "PBEsol stresses of the perfect crystal, for its lattice, in our DFT code (1 atoms): 4 s on 16 vCPUs (AMD EPYC).", "PBEsol single point, with a search for lower electronic states, in our DFT code, 9 runs (107 to 147 atoms): 23 to 42 s each on one H100.", "RPBE stresses of the perfect crystal, for its lattice, in our DFT code (1 atoms): 5 s on 16 vCPUs (AMD EPYC).", "RPBE single point, with a search for lower electronic states, in our DFT code, 9 runs (107 to 147 atoms): 26 to 60 s each on one H100.", "r²SCAN relaxations of forms, paths and saddles in our DFT code, 21 runs (146 to 148 atoms): 1 to 183 s each on one H100.", "r²SCAN single point, with a search for lower electronic states, in our DFT code (147 atoms): 59 s on one H200.", "PBEsol single point, with a search for lower electronic states, in our DFT code (147 atoms): 34 s on one H200.", "RPBE single point, with a search for lower electronic states, in our DFT code (147 atoms): 35 s on one H200.", "r²SCAN relaxations of forms, paths and saddles in our DFT code, 7 runs (107 to 108 atoms): 246 to 1,518 s each on 16 vCPUs (AMD EPYC, AMD EPYC 9755, Intel Xeon Platinum 8488C)."]}